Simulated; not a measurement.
{"property": "XPS core-level shifts at a defect", "host": "rutile SnO₂", "formula": "SnO2", "space_group": "P4_2/mnm", "defect": "Zn on a site of Sn", "symbol": "Zn_Sn(-2)", "charge": -2, "series": ["Core-level shifts of the host's atoms around a guest on a site of Sn in rutile SnO₂"], "method": "Every value is calculated by DFT, and not measured, in the plane-wave PAW program VASP 6.6.1. The cell has 120 sites, on a lattice from r²SCAN in our DFT code, with one mean-value k-point, a cutoff of 410 eV, a finer grid for the density than usual and the PAW files O, Sn_d and Zn. The start is the lowest state of this charge in an earlier search of many sites, shapes and spins, in r²SCAN and HSE06. Its relaxation is in the meta-GGA r²SCAN, as a closed shell. That state's bonds, charges and core levels are used to choose at most three atoms, within 5.5 Å of the defect. On that structure, r²SCAN, the screened hybrid HSE06 and the GGA PBEsol give each one's binding energy as the difference of two total energies (ΔSCF), without and with a whole core hole. Its electron leaves the cell, the valence electrons relax, and the atoms and the other core electrons are held. The hole has no spin, and there is no spin–orbit coupling. Such an energy holds a constant of the PAW file, so only its shift is given, from a reference in the same supercell. Our own code aligns each cell with the perfect one by its far atoms' core levels, and takes out the potential of a charged defect's images, as Kumagai and Oba's point charges (Phys. Rev. B 89, 195205) in the crystal's calculated static permittivity. Bader charges are from critic2, with the smooth valence density summed in the whole density's basins, so they can differ from all-electron ones. The warm-ups start from neutral atoms' density, which in a charged cell draws a harmless warning from VASP's mixer (BRMIX).", "definitions": "A positive shift is to a higher binding energy. It's that between two peaks of one sample, with one Fermi level, in the limit of few defects. A defect that moves the Fermi level also moves all the peaks together, which isn't counted. A charged defect's own potential is counted, with no screening by free carriers or by a nearby defect of the other sign. The initial-state part is from the Kohn–Sham core level in the ground state, and the screening part is the rest, which is negative where the electrons screen the hole better than at the reference. The final state is the one that an SCF with a closed shell reached, and there are no satellites, widths or intensities. Few atoms lie beside a dilute defect, so a shift doesn't show that its peak could be seen. A small v is a vacancy.", "lab_check": "This method missed its lab check, whose mark was a mean miss of 25%. On 36 shifts of a host's atom with one or two known bonds changed, r²SCAN's mean miss was 0.63 eV, or 56% of the measured shifts' mean size (59% in HSE06 and 52% in PBEsol). Of the 34 that were measured at 0.3 eV or more, it gave 33 the right sign and 1 almost no shift, but it gave the smaller shift of Si–H in silicon the wrong sign. All are lines of O, C, Si, Ge or As, so no metal's line was checked, and none was measured at a lone defect in a bulk crystal. They are of the same bond at a surface, at an interface or in a film, where its strain, screening and charge differ. Our shift was too large in 13 of the 14 where our defect was charged (mostly O–H), and too small in 15 of the 22 where it was neutral. On 6 shifts between two forms of a guest, mostly in heavily doped or implanted samples, r²SCAN's mean miss was 2.55 eV (89%), with every sign right. Most of that miss is from two shifts in SiO₂ between forms of opposite charge, which it made about 2.5 times too large.", "known_error": "In our tests in r²SCAN, a cell about twice as large moved 35 shifts at 16 charged defects by a mean 0.02 eV (1.5% of their mean size) and at most 0.08, and 12 shifts at 6 neutral ones by a mean 0.04 eV (6%) and at most 0.15, at a deep defect in silicon. A cutoff of 600 eV with harder PAW files for the light elements moved 20 shifts by a mean 0.01 eV (0.7%). Like atoms' core levels in the perfect cells differ by up to 0.04 eV, and mostly by under 0.01, so a shift of under 0.1 eV means little. Searching 61 defects again, with three times the random moves, found a lower state at 7 of their 183 stable charges (4%).", "notes": ["Zn's own line isn't given, as this defect is the reference for Zn's other forms in this crystal."], "lines": [{"line": "O 1s", "atom": "O7", "which": "the O whose bonds the defect changes most, or one of several such, which is on or near a site of its own, 2.1 Å from the nearest part of the defect", "neighbours_in_r²SCAN": "2 Sn at 1.99 to 2.01 Å and 1 Zn at 2.11 Å", "Bader_charge_in_r²SCAN_e": -1.29, "against": "the line of O in the perfect crystal", "shift_eV": {"r²SCAN": -1.52, "HSE06": -1.54, "PBEsol": -1.41}, "agreement_between_methods": "The three methods agree on the sign. They span 0.13 eV, or 9% of their mean size.", "parts_in_r²SCAN_eV": {"initial_state": -1.53, "screening": 0.01}, "alignment_and_images_included_in_r²SCAN_eV": -0.76, "reference_sites_in_r²SCAN": [{"neighbours": "3 Sn at 2.06 to 2.07 Å", "Bader_charge_e": -1.29}]}, {"line": "Sn 3d", "atom": "Sn9", "which": "of the Sn at and around the defect, the one with the largest initial-state shift, which is on or near a site of its own, 3.1 Å from the nearest part of the defect", "neighbours_in_r²SCAN": "6 O at 2.01 to 2.10 Å", "Bader_charge_in_r²SCAN_e": 2.57, "against": "the line of Sn in the perfect crystal", "shift_eV": {"r²SCAN": -0.98, "HSE06": -0.99, "PBEsol": -0.92}, "agreement_between_methods": "The three methods agree on the sign. They span 0.07 eV, or 7% of their mean size.", "parts_in_r²SCAN_eV": {"initial_state": -0.98, "screening": 0.0}, "alignment_and_images_included_in_r²SCAN_eV": -0.74, "reference_sites_in_r²SCAN": [{"neighbours": "6 O at 2.06 to 2.07 Å", "Bader_charge_e": 2.58}]}], "structure_in_r²SCAN": {"shape": "One Zn lies on a 6-fold site of Sn, with 6 O at 2.08 to 2.11 Å.", "largest_force_eV_per_Å": 0.03, "triplet_above_the_closed_shell_at_this_structure_and_k_point_eV": 2.5, "nearest_and_most_shifted_atoms": {"columns": "atom, x, y and z (Å from the defect's middle), Bader charge (e), and initial-state shift (eV; O 1s and Sn 3d) from its own site in the perfect crystal, or for one of the defect's own atoms from its reference", "rows": ["Zn1 0.000 0.000 0.000 +1.43 –", "O2 -1.467 1.475 0.000 -1.26 -1.38", "O3 1.467 -1.476 0.000 -1.26 -1.38", "O4 0.940 0.934 1.637 -1.29 -1.53", "O5 -0.940 -0.935 -1.636 -1.29 -1.53", "O6 0.940 0.934 -1.637 -1.29 -1.53", "O7 -0.940 -0.935 1.637 -1.29 -1.53", "Sn8 0.000 0.000 -3.146 +2.57 -0.98", "Sn9 0.000 0.000 3.146 +2.57 -0.98", "O10 -3.332 -1.469 0.000 -1.30 -0.67", "O11 1.478 3.328 0.000 -1.30 -0.67", "O12 3.333 1.469 0.000 -1.30 -0.67", "O13 -1.478 -3.329 0.000 -1.30 -0.67", "Sn14 2.346 2.340 -1.601 +2.57 -0.74", "Sn15 2.346 2.340 1.601 +2.57 -0.74", "Sn16 -2.346 -2.340 -1.601 +2.57 -0.74"]}, "primitive_cell_Å": ["0.0000 0.0000 3.2007", "4.7596 0.0000 0.0000", "0.0000 4.7596 0.0000"], "supercell_matrix": [[-2, 2, -1], [2, -1, -2], [-2, -2, 1]], "nearest_image_Å": 12.4}, "run_times": ["r²SCAN relaxation in VASP, with core levels and a triplet's single point (120 atoms): 681 s on 16 vCPUs (AMD EPYC).", "r²SCAN relaxation of the perfect cell in VASP, with core levels (120 atoms): 289 s on 16 vCPUs (AMD EPYC).", "r²SCAN single point in VASP, and its Bader charges in critic2, 2 runs (120 atoms): 296 to 354 s each on 16 vCPUs (Intel Xeon).", "r²SCAN single points without a core hole and with each, in VASP, from a semilocal warm-up, 3 runs (120 atoms): 552 to 1,039 s each on 16 vCPUs (AMD EPYC).", "HSE06 single point without a core hole, in VASP, from a semilocal warm-up, 2 runs (120 atoms): 820 to 998 s each on 16 vCPUs (AMD EPYC).", "HSE06 single point with a core hole, in VASP, from a semilocal warm-up, 4 runs (120 atoms): 551 to 933 s each on 16 vCPUs (AMD EPYC, Intel Xeon).", "PBEsol single points without a core hole and with each, in VASP, from a semilocal warm-up, 3 runs (120 atoms): 260 to 339 s each on 16 vCPUs (AMD EPYC).", "PBEsol single point without a core hole, in VASP, from a semilocal warm-up (120 atoms): 115 s on 16 vCPUs (AMD EPYC)."]}